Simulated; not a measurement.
{"formula": "PtAgBi", "space_group": "F-43m", "property": "relaxed structure and formation energy", "method": {"name": "r²SCAN", "program": "dft", "known_error": "On compounds other than oxides and halides in our tests, it missed measured formation enthalpies by 0.06 eV per atom and volumes by 1.6% on average. Its competing phases and elements may have used any of our builds. Put on one zero, their energies agreed within 0.13 meV per atom in nine of ten, but about one magnetic run in fifty ended in another state."}, "notes": ["A learned potential took the relaxation's first steps, and DFT finished it. No distortion of lower symmetry was looked for, except any that an order of spins or orbitals brings, so the crystal may be unstable against one.", "The values with spin–orbit coupling rest on a further run, with no atom moved. All the others leave it out. In our tests on four compounds of Pb, formation energies lay 0.12 eV per atom below measured enthalpies on average without the coupling, and 0.03 below with it.", "The hull is built from a list of measured and predicted phases of these elements, in the same method. Most of those were relaxed by a learned potential and then loosely by DFT, which in a few left the potential's cell as it was.", "In our tests the cohesive energies of 22 transition metals missed by 0.4 eV per atom on average, and a compound carries its elements' errors in proportion.", "Without spin–orbit coupling, which lowers free atoms of Tl, Pb, Bi and Po, the cohesive energy is too high.", "The states at the Fermi level are averaged over about 0.1 eV.", "The formation energy is relative to fcc Pt, fcc Ag and rhombohedral Bi.", "Our list of phases has no other structure of this formula, so none was compared."], "values": {"formation_energy_eV_per_atom": -0.1, "energy_above_hull_meV_per_atom": 85, "cohesive_energy_eV_per_atom": 3.71, "band_gap_eV": 0.0, "states_at_fermi_level_per_eV_per_atom": 0.39, "unenhanced_sommerfeld_coefficient_mJ_per_K2_per_mol_of_atoms": 0.93, "density_g_per_cm3": 12.54, "volume_Å3_per_atom": 22.6, "magnetic_order": "none", "formation_energy_with_spin_orbit_eV_per_atom": -0.005, "band_gap_with_spin_orbit_eV": 0.0, "states_at_fermi_level_with_spin_orbit_per_eV_per_atom": 0.43, "dimensions_of_bonding": 3, "is_polar": false, "nearest_neighbours_Å": {"Pt–Ag": 2.8, "Pt–Bi": 2.8}, "neighbours": {"Pt": "4 Ag at 2.80 Å and 4 Bi at 2.80 Å", "Ag": "4 Pt at 2.80 Å and 6 Bi at 3.24 Å", "Bi": "4 Pt at 2.80 Å and 6 Ag at 3.24 Å"}, "lowest_mixture_of_other_formulas": [{"formula": "PtBi", "space_group": "P6_3/mmc", "share_of_atoms": 0.667, "formation_energy_eV_per_atom": -0.277, "structure_is_from": "the Materials Project"}, {"formula": "Ag", "share_of_atoms": 0.333}], "energy_above_that_mixture_meV_per_atom": 85}, "structure": {"cell": {"a": 6.473}, "sites": [["Pt", "4a", 0, 0, 0], ["Ag", "4c", 0.25, 0.25, 0.25], ["Bi", "4d", 0.75, 0.75, 0.75]], "relaxed_in": "r²SCAN", "before_relaxation": {"source": "a calculated one from the Alexandria database", "space_group": "F-43m", "cell": {"a": 6.533}, "sites": [["Pt", "4a", 0, 0, 0], ["Ag", "4c", 0.25, 0.25, 0.25], ["Bi", "4d", 0.75, 0.75, 0.75]]}}, "notes_on_the_results": {"notes": ["No lower state came from starting with parallel spins."]}, "run_times": {"relaxation_and_ground_state": ["The learned potential PET-MAD, first guess at the structure, which DFT may not use (3 atoms): 9 s on 4 vCPUs (AMD EPYC).", "r²SCAN single point, 4 runs (3 atoms): from 5 s (5×5×5 k-mesh, spin-polarised) to 7 s (8×8×8 k-mesh, spin-polarised, light settings) on 4 vCPUs (AMD EPYC), summing to 23 s.", "r²SCAN relaxation, 2 runs (3 atoms, 4 steps): 7 s (8×8×8 k-mesh) and 17 s (15×15×15 k-mesh) on 4 vCPUs (AMD EPYC).", "r²SCAN single point with band energies (3 atoms, 9×9×9 k-mesh, bands at 108 k-points): 9 s on 4 vCPUs (AMD EPYC).", "r²SCAN single point with density of states (3 atoms, 2,000 k-points): 10 s on 4 vCPUs (AMD EPYC).", "r²SCAN+SOC single point with density of states (3 atoms, 2,000 k-points): 11 s on 16 vCPUs (AMD EPYC).", "Together these used 7.9 vCPU-minutes."]}}